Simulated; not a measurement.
{"formula": "BaCaPdO3", "space_group": "C2/m", "property": "spin–orbit splittings at the band edges", "method": {"name": "r²SCAN with spin–orbit coupling", "program": "dft", "known_error": "In our tests on 11 semiconductors with no atom heavier than tellurium, r²SCAN's split-off energies were typically 5% under the measured ones (in Carrier and Wei, arXiv:cond-mat/0403409), while its gaps are usually too narrow, and its spin splittings have had only one test against measurement (Sakano et al., arXiv:1205.3005)."}, "notes": ["The bands, and so the gap, were made self-consistent with spin–orbit coupling, with no atom moved.", "The crystal has an inversion, which with time reversal keeps every level twofold, so no band's spins are split.", "Coordinates of k are in the reciprocal axes of the conventional cell."], "caution": "The crystal's structure or ground state is in some doubt; see the notes after the results.", "values": {"r²SCAN_gap_without_the_coupling_eV": 0.7, "r²SCAN_gap_with_the_coupling_eV": 0.69, "valence_top_at": "zone-boundary point k = (0.5, 0.5, 0)", "conduction_bottom_at": "Γ", "valence_spin_splitting_meV": 0, "valence_spin_splitting_coefficient_α_eV_Å": 0, "conduction_spin_splitting_meV": 0, "conduction_spin_splitting_coefficient_α_eV_Å": 0}, "structure": {"cell": {"a": 13.2, "b": 3.978, "c": 7.231, "beta": 105.56}, "sites": [["Ba", "4i", 0.1445, 0, 0.0769], ["Ca", "4i", 0.1488, 0, 0.5691], ["Pd", "4i", 0.4978, 0, 0.7292], ["O", "4i", 0, 0, 0.2966], ["O", "4i", 0.3356, 0, 0.6475], ["O", "4i", 0.3425, 0, 0.1942]], "relaxed_in": "r²SCAN", "starting_structure": "a calculated one from the Alexandria database"}, "ground_state": {"method": "r²SCAN", "program": "dft", "energy_above_hull_meV_per_atom": 50, "magnetic_order": "none"}, "notes_on_the_results": {"notes": ["Without the coupling, neither edge is a threefold level that lies clear of the other bands, so no split-off energy is given.", "The remaining notes are on the crystal's structure and ground state.", "In our tests on compounds of Rh, Ir, Pd, Pt or Au with oxygen or a halogen, so narrow a gap in r²SCAN was typically 45 to 65% narrower than HSE06's, which may itself be too wide."]}, "run_times": {"this_property": ["r²SCAN+SOC single point with band energies (12 atoms, 80 k-points, with a search for the band edges over many further k-points): 19 s on 16 vCPUs (AMD EPYC)."]}}